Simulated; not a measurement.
{"formula": "MgFeSb", "space_group": "P4/nmm", "property": "magnetocrystalline anisotropy and orbital moments", "method": {"name": "r²SCAN with spin–orbit coupling, in the projected form, by second variation, summed by tetrahedra", "program": "dft", "known_error": "On 20 ferromagnetic metals in our tests, given their measured structures and orders, it had the measured easy direction for 16 and the anisotropy constant within a factor of two for 10, but another order can reverse its sign. r²SCAN has no unique form for spins that can tilt. On 60 random magnets with small cells, in the DFT code but with smearing, older PAW data and coarser k-meshes, the spin–orbit part in its multicollinear form, which we trust less, differed from the projected form's by a median of 21%, and had the other sign for 6. In the projected form, second variation came within 10% of self-consistent runs for 56 of the 58 of those that had both."}, "notes": ["These values belong to the calculated collinear order, which may well not be the real one, and another order would have others.", "The anisotropy is for 0 K, and includes the dipolar energy. We haven't tested the orbital moments against measurements.", "The remaining notes are on the crystal's structure and ground state.", "r²SCAN puts the magnetic metals Cr, Fe and Co too low in energy beside many of their compounds, so one that has been made can seem unstable, most of all where that element is among its competing phases.", "In square sheets of Fe in tetrahedra, r²SCAN gives moments that are too large, and often a gap. Real crystals with such sheets are mostly metals, with smaller moments or, as in FeSe and LiFeAs, no magnetic order.", "r²SCAN can give a metal moments that are too large, or that the real one lacks, and can choose the wrong order."], "structure": {"origin_choice": 2, "cell": {"a": 4.154, "c": 6.741}, "sites": [["Mg", "2c", 0.25, 0.25, 0.3077], ["Fe", "2a", 0.75, 0.25, 0], ["Sb", "2c", 0.25, 0.25, 0.7366]], "relaxed_in": "r²SCAN", "starting_structure": "a calculated one from the Alexandria database"}, "values": {"anisotropy_constant_MJ_per_m3": -1.29, "anisotropy_energy_meV_per_magnetic_atom": -0.47, "easy_plane_at_right_angles_to": "c", "direction_is_clear_of_the_k_point_error": true, "orbital_moments_μB": {"spins along c": {"Fe": 0.089, "Sb": 0.005}, "spins along [1 −1 0]": {"Fe": 0.075, "Sb": 0.003}}}, "ground_state": {"method": "r²SCAN", "program": "dft", "energy_above_hull_meV_per_atom": 122, "magnetic_order": "antiferromagnetic"}, "notes_on_the_results": {"notes": ["In the calculated order, spins are parallel out to 6.57 Å, and opposed in all of the Fe–Fe pairs at 6.74 Å and in all at 7.35 Å. The real crystal's pattern can be another.", "Spin–orbit coupling is added to the collinear state by second variation. In r²SCAN the spin moments within atomic spheres are Mg ±0.03, Fe ±2.96, Sb ±0.05 μB.", "The spins lie in the plane at right angles to c. Along c they cost 0.47 meV per magnetic atom more, so K = −1.29 MJ/m³, to within about 0.07 from the k-points and how they are summed.", "In meV per magnetic atom, the energy along [1 −1 0] less that along c is made of −0.306 from spin–orbit coupling in second variation with smearing, −0.050 from removing the smearing and −0.114 from the dipolar fields between the atoms (without a sample's shape). Half the change in each element's spin–orbit energy is Mg −0.005, Fe +0.099, Sb −0.362. That splits what two elements cause together equally between them, and would add up to the first part if second order were exact.", "Orbital moments are means over a site's atoms, projected on orthogonalised (Löwdin) atomic orbitals, in second variation, and positive where parallel to the atom's spin.", "The dipolar part is summed over the spin density of the run without spin–orbit coupling. It leaves out each atom's field on itself, taking an atom to be all the points that lie nearest to it. With touching spheres as the atoms, it would be −0.112 meV per magnetic atom, in place of −0.114.", "In its projected form, r²SCAN sees the spin density only along the direction that is being tested, so a tilt of the spins away from that direction has no exchange field.", "The finest k-mesh has 1,536 points. The directions' energies are summed on it by tetrahedra, which have no smearing but converge more slowly with the k-mesh. The density, the spin and orbital moments and the elements' shares have a Gaussian smearing of 0.1 eV. The PAW data and the cutoff, of 561 eV, are the defaults of the DFT code.", "The remaining notes are on the crystal's structure and ground state.", "The crystal's relaxation began in space group C2/m with 6 atoms in the primitive cell, and ended within 0.03 Å of the higher symmetry of space group P4/nmm."]}, "run_times": {"this_property": ["r²SCAN single point (12 atoms, 192 k-points, spin-polarised): 38 s on 8 vCPUs (Intel Xeon).", "NumPy and SciPy, dipolar sum over the spin density: 6 s on 8 vCPUs (Intel Xeon).", "r²SCAN single point with force-theorem magnetic anisotropy, continued from the converged state (12 atoms, 192 k-points, 1,536-point k-mesh for the non-self-consistent bands, spin-polarised): 8.2 min on 8 vCPUs (Intel Xeon).", "Together these used 71 vCPU-minutes."]}}